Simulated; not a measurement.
{"formula": "BaSr3Ti4O12", "space_group": "I4mm", "property": "electronic permittivity and Born charges", "method": {"name": "HSE06 perturbation theory, with the ions held, on the structure from r²SCAN", "program": "dft", "known_error": "In our tests of HSE06 on 19 crystals without moments, the electronic permittivity was typically 2% from the measured one, and at worst 35% too low."}, "notes": ["The indices and the reflectance, at normal incidence, hold well below the gap and above the vibrations, and the polarisability is by Clausius and Mossotti's relation. A single permittivity is a mean over directions, and the single index and the reflectance follow from the mean electronic permittivity. The principal indices are listed lowest first, and the birefringence is their spread.", "Tensors have x along a and y in the plane of a and b, and a Born tensor is that of the atom at its site's listed position, with a row for each direction of the field. An element's sites are numbered in the structure's order.", "The remaining notes are on the crystal's structure and ground state.", "The gap in r²SCAN is typically 20 to 30% too narrow, by our tests."], "caution": "Some of these results are doubtful; see the notes after them.", "values": {"electronic_permittivity": 4.98, "refractive_index": 2.23, "principal_refractive_indices": [2.2, 2.248, 2.248], "birefringence": 0.048, "reflectance_below_the_gap": 0.145, "electronic_polarisability_Å3_per_formula_unit": 33.2, "electronic_permittivity_tensor": [[5.05, 0, 0], [0, 5.05, 0], [0, 0, 4.84]], "born_charges_e": [{"site": "Ba", "mean": 2.71, "tensor": [[2.69, 0, 0], [0, 2.69, 0], [0, 0, 2.75]]}, {"site": "Sr1", "mean": 2.55, "tensor": [[2.53, 0, 0], [0, 2.53, 0], [0, 0, 2.58]]}, {"site": "Sr2", "mean": 2.55, "tensor": [[2.55, 0, 0], [0, 2.53, 0], [0, 0, 2.57]]}, {"site": "Ti", "mean": 6.58, "tensor": [[6.76, 0.01, -0.02], [0.01, 6.76, -0.02], [-0.01, -0.01, 6.2]]}, {"site": "O1", "mean": -2.95, "tensor": [[-1.92, -0.07, 0.01], [-0.07, -1.92, 0.01], [-0.01, -0.01, -5.02]]}, {"site": "O2", "mean": -3.1, "tensor": [[-1.99, 0, -0.07], [0, -5.41, 0], [-0.07, 0, -1.91]]}, {"site": "O3", "mean": -3.11, "tensor": [[-1.97, 0, 0.07], [0, -5.47, 0], [0.07, 0, -1.89]]}]}, "structure": {"cell": {"a": 7.844, "c": 7.927}, "sites": [["Ba", "2a", 0, 0, 0.0004], ["Sr", "2a", 0, 0, 0.4955], ["Sr", "4b", 0, 0.5, 0.4962], ["Ti", "8c", 0.2497, 0.2497, 0.744], ["O", "8c", 0.2472, 0.2472, 0.5089], ["O", "8d", 0.2512, 0, 0.2589], ["O", "8d", 0.2527, 0, 0.7565]], "relaxed_in": "r²SCAN", "starting_structure": "an ordered model of a disordered alloy, made by putting other elements into a structure from the Materials Project or the Crystallography Open Database and relaxing it with the learned potential PET-OMat"}, "ground_state": {"method": "r²SCAN", "program": "dft", "energy_above_hull_meV_per_atom": 5, "magnetic_order": "none"}, "notes_on_the_results": {"notes": ["The structure's stability wasn't tested in HSE06. In r²SCAN a vibration at Γ is imaginary, at 67i cm⁻¹."]}, "run_times": {"this_property": ["HSE06 single point (20 atoms, 3×3×3 k-mesh): 19 s on 16 vCPUs (AMD EPYC).", "HSE06 DFPT permittivity and Born charges with their ground state (20 atoms, 3×3×3 k-mesh): 3.5 min on 16 vCPUs (AMD EPYC).", "Together these used 61 vCPU-minutes."]}}